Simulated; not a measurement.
{"formula": "La3Te4", "space_group": "I-43d", "property": "a calculation that gave no result", "of": "an insulator's band gap by Slater's half-occupation idea, a semilocal stand-in for GW", "method": {"name": "the DFT-1/2 method, starting from the crystal as relaxed in HSE06", "program": "Our DFT code for the ground state", "in_general": "Ferreira, Marques and Teles's method (2008) adds to PBEsol the change in an atom's potential on losing half an electron, cut off to give the widest gap. It is self-consistent, without spin–orbit coupling. Against Tran and Blaha's measured gaps (2017), ours average 0.3 eV too wide for 32 semiconductors (at worst 1.0), and too narrow for five wide-gap oxides (0.5), seven wide-gap halides (1.0), and copper(I) oxide and halides (0.9). Quantum ESPRESSO 7.5's atomic code gives that change in the potential, and VASP the levels. Our own scripts trim the change, add it to the PAW data, choose the shells and radii, and find the band edges."}, "notes": ["Its times may leave out other runs that it had begun."], "structure": {"cell": {"a": 9.652}, "sites": [["La", "12a", 0.375, 0, 0.25], ["Te", "16c", 0.0757, 0.0757, 0.0757]], "relaxed_in": "HSE06", "starting_structure": "a measured one from the Crystallography Open Database"}, "notes_on_the_results": {"notes": ["PBEsol-1/2 corrects the shells at the top of the valence bands, and the crystal is plainly a metal, which has no such top."]}}